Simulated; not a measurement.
{"formula": "Ag2SiS3", "space_group": "C2/c", "property": "spin–orbit splittings at the band edges", "method": {"name": "r²SCAN with spin–orbit coupling", "program": "dft", "known_error": "In our tests on 11 semiconductors with no atom heavier than tellurium, r²SCAN's split-off energies were typically 5% under the measured ones (in Carrier and Wei, arXiv:cond-mat/0403409), while its gaps are usually too narrow, and its spin splittings have had only one test against measurement (Sakano et al., arXiv:1205.3005)."}, "notes": ["The bands, and so the gap, were made self-consistent with spin–orbit coupling, with no atom moved.", "The crystal has an inversion, which with time reversal keeps every level twofold, so no band's spins are split.", "Coordinates of k are in the reciprocal axes of the conventional cell.", "The remaining notes are on the crystal's structure and ground state.", "r²SCAN puts Cu's and Ag's filled d levels too high, so such a compound's gap is typically 0.6 to 1.1 eV too narrow, and can close."], "caution": "The crystal's structure or ground state is in some doubt; see the notes after the results.", "values": {"r²SCAN_gap_without_the_coupling_eV": 1.41, "r²SCAN_gap_with_the_coupling_eV": 1.41, "valence_top_at": "near k = (0.87, 0, 0.04)", "conduction_bottom_at": "Γ", "valence_spin_splitting_meV": 0, "valence_spin_splitting_coefficient_α_eV_Å": 0, "conduction_spin_splitting_meV": 0, "conduction_spin_splitting_coefficient_α_eV_Å": 0}, "structure": {"cell": {"a": 11.406, "b": 7.126, "c": 6.339, "beta": 95.14}, "sites": [["Ag", "8f", 0.1649, 0.0137, 0.0044], ["Si", "4e", 0, 0.4207, 0.25], ["S", "4e", 0, 0.118, 0.25], ["S", "8f", 0.1236, 0.431, 0.9654]], "relaxed_in": "r²SCAN", "starting_structure": "a calculated one from the Alexandria database"}, "ground_state": {"method": "r²SCAN", "program": "dft", "energy_above_hull_meV_per_atom": 108, "magnetic_order": "none"}, "notes_on_the_results": {"notes": ["Without the coupling, neither edge is a threefold level that lies clear of the other bands, so no split-off energy is given.", "The remaining notes are on the crystal's structure and ground state.", "Another structure of this formula, one from the Materials Project in space group P2_1/c, lies 105 meV per atom below the crystal."]}, "run_times": {"this_property": ["r²SCAN+SOC single point with band energies (12 atoms, 48 k-points, with a search for the band edges over many further k-points): 13 s on 16 vCPUs (AMD EPYC)."]}}